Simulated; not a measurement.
{"formula": "TlAgTe2", "space_group": "I-4m2", "property": "relaxed structure and ground state", "method": {"name": "B3LYP", "program": "dft", "in_general": "The crystal is relaxed with density functional theory in a plane-wave PAW code, using B3LYP, a hybrid functional that was fitted to molecules, with a fifth of exact exchange, with spin. DFT starts from a learned potential's guess (PET-MAD or PET-OMat) where that lies near the starting structure, and from the starting structure too where the guess goes far. A few collinear magnetic orders are tried wherever a moment survives, and the relaxation keeps the starting symmetry unless such an order lowers it. All this is at 0 K, for perfectly ordered crystals, without zero-point energy, spin–orbit coupling, a Hubbard U or long-range dispersion forces. Here r²SCAN relaxes each crystal first and searches its magnetic orders. B3LYP then relaxes it again on a coarser k-mesh, and its energy is corrected to the usual mesh by the change that r²SCAN shows between the two. In HSE06, where we tested it, that leaves an error of about 2 meV per atom in an insulator, and up to 20 in a metal. Where both functionals give a crystal no moments and a gap of over 0.15 eV, and r²SCAN shows that the coarser mesh displaces its structure, that is corrected in the same way."}, "notes": ["B3LYP began from r²SCAN's result, and ran on a coarser k-mesh. Its energy is corrected to the usual mesh by the change that r²SCAN shows between the two, which in a metal leaves it uncertain by 5 to 20 meV per atom."], "caution": "Some of these results are doubtful; see the notes after them.", "values": {"volume_Å3_per_atom": 32.55, "density_g_per_cm3": 7.24, "formation_energy_eV_per_atom": -0.018, "band_gap_eV": 0.0, "magnetic_order": "none"}, "structure": {"cell": {"a": 3.695, "c": 19.07}, "sites": [["Tl", "2a", 0, 0, 0], ["Ag", "2c", 0, 0.5, 0.25], ["Te", "4e", 0, 0, 0.3641]], "relaxed_in": "B3LYP", "starting_structure": "a calculated one from the Materials Project", "before_relaxation": {"space_group": "I-4m2", "cell": {"a": 3.569, "c": 19.01}, "sites": [["Tl", "2a", 0, 0, 0], ["Ag", "2c", 0, 0.5, 0.25], ["Te", "4e", 0, 0, 0.3653]]}}, "notes_on_the_results": {"notes": ["Relaxed TlAgTe₂: space group I-4m2, 4 atoms in the primitive cell, 32.55 Å³ per atom, 7.24 g/cm³", "Neighbours: Tl has 8 Te at 3.68 Å and 4 Tl at 3.70 Å [distorted TlTe₈ cube]. Ag has 4 Te at 2.85 Å and 4 Ag at 3.70 Å. Te has 2 Ag at 2.85 Å (81° apart) and 4 Tl at 3.68 Å.", "Formation energy: −0.018 eV per atom, from hcp Tl (space group P6_3/mmc), fcc Ag (space group Fm-3m) and trigonal Te (space group P3_121).", "Magnetism: no moments. No lower state with moments came from a search in r²SCAN, or from a start with high spins in B3LYP.", "r²SCAN had relaxed the crystal to 29.95 Å³ per atom.", "Band gap (B3LYP): none, so it is a metal."], "on_the_method": {"caveats": ["This structure dates from 1964 and is doubtful: its published cell changes greatly when it is relaxed."]}}, "run_times": {"this_calculation": ["The learned potential PET-MAD, first guess at the structure, which DFT may not use (4 atoms): 10 s on 4 vCPUs (AMD EPYC).", "r²SCAN single point, 6 runs (4 atoms): from 5 s (256 k-points, light settings) to 22 s (256 k-points, spin-polarised, light settings) on 4 vCPUs, summing to 74 s.", "r²SCAN relaxation (4 atoms, 324 k-points, 9 steps): 1.8 min on 4 vCPUs (Intel Xeon).", "r²SCAN relaxation (4 atoms, 2,048 k-points, 5 steps): 37 s on 16 vCPUs (AMD EPYC).", "B3LYP single point, 4 runs (4 atoms, 243 k-points): from 37 s to 4.6 min (spin-polarised) on 16 vCPUs, summing to 7.4 min.", "PBEsol+U single point (4 atoms, 25 k-points, spin-polarised): 5 s on 4 vCPUs (Intel Xeon).", "B3LYP relaxation (4 atoms, 243 k-points, 5 steps): 11 min on 16 vCPUs (Intel Xeon).", "Together these used 5.4 vCPU-hours."]}}